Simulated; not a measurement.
{"material": "amorphous Al₅₇La₃₄Lu₉ oxynitride with 17% N", "family": "amorphous high-κ oxides", "design": {"base": "Al", "second": "Lu", "second_percent": 9, "third": "La", "third_percent": 34, "fourth": null, "fourth_percent": 0, "nitrogen": 17}, "nominal_atomic_percent": {"Al": 23.92, "La": 14.27, "Lu": 3.78, "N": 9.86, "O": 48.16}, "method": "One cell of this glass, which learned potentials quenched from the melt and DFT then relaxed. One cell's values scatter about the glass's. Springs kept the hot anions from pairing. So fast a quench leaves more disorder than a real glass has, and the composition may really crystallise or unmix. VASP then calculated the cells in r²SCAN+rVV10 at one k-point, without spin. A cell counts as relaxed if no force is over 0.15 eV/Å. A learned potential proposes how the ions follow a strain or a field, and directions in which it slides are pinned. That can leave one cell's modulus a fifth too high. The moduli are Voigt's averages, an upper bound. Neighbours are counted within 1.32 times the cation's usual distance to its three nearest anions, and their means are over the cations. The mean bond length averages each kind of bond's median. The formation energy is from the elements' crystals and molecules, whose runs had their own cutoff and k-meshes, with no correction. The electrons' responses are plain r²SCAN's. The spectrum is of independent electrons on a finer mesh, with the empty bands raised by HSE06's shift. Tauc's line is fitted where α is 30,000 to 200,000 per cm, and no gap is given where it ends well below the cells' lowest transitions. The index is at 633 nm, from ε∞ in a finite field, with that spectrum's dispersion.", "check_against_measurements": {"summary": "Against measurements on dense films and bulk glasses of oxides and oxynitrides, this method's mean error, and its root-mean-square error in a change, were: density 1% low and 5% (45 cases); Young's modulus 18% low and 21% (29 cases); index 1% high and 3% (34 cases); dielectric constant κ 3% low and 37% (76 cases); Tauc gap 13% low and 23% (31 cases, and 1 with no value). Over amorphous materials of all sorts, they were 1% high and 2% for 50 bond lengths, and 1% high and 13% for 53 coordination numbers. No formation energy or thermal conductivity was compared.", "properties": {"density": {"bar": "met", "least_change_taken_as_resolved": "12%"}, "Young's modulus": {"bar": "missed, with an error in a change of 21% (23% among films), against a bar of 11% and 64% for predicting no change", "least_change_taken_as_resolved": "26%"}, "refractive index": {"bar": "missed, with an error in a change of 4.1% among films, against a bar of 3.5% and 19% for predicting no change", "least_change_taken_as_resolved": "7%"}, "dielectric constant κ": {"bar": "missed, with an error in a change of 37% (45% among films), against a bar of 15% and 90% for predicting no change", "least_change_taken_as_resolved": "57%"}, "Tauc gap": {"bar": "missed, with an error in a change of 23%, against a bar of 9% and 39% for predicting no change", "least_change_taken_as_resolved": "26%"}, "mean bond length": {"bar": "missed, with an error in a change of 2.7% among films, against a bar of 2% and 22% for predicting no change", "least_change_taken_as_resolved": "4%"}, "mean coordination number": {"bar": "missed, with an error in a change of 13% (15% among films), against a bar of 10% and 69% for predicting no change", "least_change_taken_as_resolved": "17%"}}}, "known_limit": "In the comparison with measurements, five of nine films with much La or Zr had a calculated κ of 1.6 to 1.8 times the measured one, though two of LaLuO₃ had a third too little. So a rise in κ that comes from adding either may not be real.", "atoms_in_the_cell": {"Al": 24, "La": 14, "Lu": 4, "N": 10, "O": 48}, "density_g_per_cm3": 5.125, "youngs_modulus_gpa": 115.655, "mean_coordination": 5.214, "mean_bond_length_angstrom": 2.162, "formation_energy_ev_per_atom": -3.08, "static_dielectric_constant": 18.222, "refractive_index": 1.956, "tauc_gap_ev": 4.083, "bulk_modulus_gpa": 111.041, "shear_modulus_gpa": 43.597, "electronic_dielectric_constant": 3.713, "hse06_gap_between_levels_at_gamma_ev": 3.991, "failures": [], "structure_from_the_learned_potential": {"cubic_cell_side_angstrom": 11.09, "positions_angstrom": {"Al": [[6.914, 11.069, 9.581], [4.42, 6.618, 7.665], [0.226, 2.821, 2.991], [0.129, 0.013, 1.806], [7.285, 7.23, 3.629], [0.304, 1.509, 5.99], [0.051, 10.384, 9.635], [0.192, 8.26, 8.172], [5.996, 2.889, 5.496], [7.862, 6.748, 0.758], [7.652, 9.35, 1.463], [4.221, 1.054, 9.849], [3.362, 11.07, 1.743], [4.564, 5.706, 4.755], [1.044, 2.023, 8.792], [9.69, 10.977, 7.519], [8.435, 8.62, 9.355], [6.013, 0.759, 7.184], [7.55, 9.427, 6.542], [8.528, 3.058, 6.64], [10.229, 8.437, 0.503], [9.954, 5.681, 3.136], [1.445, 9.566, 5.865], [1.791, 5.292, 3.638]], "La": [[7.523, 6.061, 6.426], [6.503, 4.111, 10.023], [0.577, 4.999, 7.081], [4.837, 9.289, 4.79], [2.478, 3.121, 0.441], [10.151, 8.649, 4.325], [9.391, 1.861, 10.943], [6.016, 1.514, 1.608], [2.467, 6.738, 10.067], [2.168, 8.22, 2.281], [3.189, 2.405, 4.443], [3.768, 3.513, 7.693], [10.424, 5.36, 10.548], [8.323, 0.713, 4.096]], "Lu": [[4.998, 5.962, 1.65], [5.473, 8.308, 10.608], [7.693, 4.006, 3.005], [3.365, 9.911, 8.352]], "N": [[9.941, 9.383, 8.626], [6.785, 7.751, 1.933], [8.846, 6.499, 4.302], [10.671, 0.925, 8.963], [4.603, 4.071, 5.455], [1.015, 3.671, 9.668], [4.215, 7.977, 8.876], [5.248, 0.076, 8.721], [9.056, 7.384, 10.583], [7.333, 9.615, 10.631]], "O": [[3.564, 1.651, 2.279], [9.294, 8.676, 1.97], [8.904, 5.556, 1.64], [7.561, 8.15, 7.81], [0.58, 8.137, 6.483], [8.733, 3.9, 10.305], [4.279, 0.099, 0.241], [4.689, 1.626, 6.264], [3.111, 9.805, 6.315], [10.041, 3.934, 3.39], [3.411, 5.122, 0.421], [3.889, 7.727, 0.756], [3.393, 6.114, 3.411], [0.79, 1.887, 4.367], [0.444, 10.915, 6.436], [7.124, 1.485, 10.499], [8.287, 2.165, 2.124], [7.144, 10.664, 2.487], [0.485, 6.404, 3.211], [6.16, 2.093, 3.909], [1.804, 4.63, 5.221], [1.335, 2.506, 7.049], [1.655, 3.849, 2.62], [4.67, 7.018, 5.941], [6.079, 5.89, 3.799], [10.206, 10.848, 3.193], [6.362, 10.628, 5.944], [1.351, 9.174, 4.18], [2.907, 5.644, 7.876], [6.359, 6.316, 10.894], [0.288, 6.618, 8.766], [0.162, 1.789, 1.531], [9.637, 1.719, 6.303], [6.127, 4.049, 1.465], [7.848, 11.034, 8.027], [2.554, 1.046, 9.201], [0.65, 7.537, 0.534], [7.078, 8.311, 5.076], [4.024, 9.893, 2.831], [9.071, 10.086, 5.942], [9.199, 4.531, 7.301], [6.914, 2.37, 7.12], [5.641, 5.314, 8.033], [1.419, 9.279, 9.127], [10.612, 10.253, 0.264], [7.654, 3.734, 5.215], [4.5, 2.78, 9.996], [1.739, 10.517, 1.587]]}}, "structure_relaxed_by_dft": {"cubic_cell_side_angstrom": 11.082, "positions_angstrom": {"Al": [[6.94, 0.002, 9.562], [4.441, 6.609, 7.7], [0.297, 2.807, 3.009], [0.128, 0.022, 1.796], [7.314, 7.229, 3.62], [0.342, 1.506, 6.008], [0.04, 10.384, 9.625], [0.178, 8.26, 8.157], [5.991, 2.831, 5.449], [7.83, 6.777, 0.732], [7.658, 9.361, 1.467], [4.211, 0.99, 9.888], [3.36, 10.981, 1.69], [4.585, 5.699, 4.762], [1.028, 2.014, 8.829], [9.693, 10.99, 7.499], [8.418, 8.62, 9.341], [5.989, 0.744, 7.178], [7.556, 9.456, 6.557], [8.518, 3.027, 6.587], [10.207, 8.458, 0.497], [9.984, 5.688, 3.134], [1.433, 9.543, 5.841], [1.821, 5.279, 3.688]], "La": [[7.488, 6.075, 6.434], [6.458, 4.138, 10.059], [0.56, 4.976, 7.121], [4.874, 9.229, 4.775], [2.478, 3.141, 0.435], [10.088, 8.679, 4.345], [9.421, 1.929, 10.92], [6.014, 1.522, 1.567], [2.46, 6.78, 10.066], [2.12, 8.184, 2.311], [3.28, 2.313, 4.347], [3.799, 3.491, 7.653], [10.425, 5.4, 10.588], [8.291, 0.752, 4.075]], "Lu": [[4.995, 5.998, 1.646], [5.401, 8.474, 10.651], [7.724, 4.076, 2.951], [3.352, 9.921, 8.314]], "N": [[9.924, 9.389, 8.611], [6.778, 7.772, 1.939], [8.85, 6.453, 4.304], [10.639, 0.928, 8.954], [4.627, 4.048, 5.434], [0.926, 3.643, 9.736], [4.213, 8.002, 8.88], [5.253, 0.074, 8.726], [9.043, 7.397, 10.573], [7.366, 9.641, 10.629]], "O": [[3.556, 1.595, 2.135], [9.297, 8.696, 1.977], [8.884, 5.605, 1.651], [7.557, 8.142, 7.787], [0.555, 8.123, 6.465], [8.703, 3.975, 10.314], [4.323, 10.958, 0.199], [4.636, 1.606, 6.296], [3.111, 9.747, 6.263], [10.089, 3.932, 3.303], [3.403, 5.154, 0.392], [3.847, 7.754, 0.794], [3.401, 6.132, 3.449], [0.854, 1.877, 4.39], [0.471, 10.903, 6.45], [7.173, 1.513, 10.456], [8.239, 2.184, 2.125], [7.116, 10.668, 2.479], [0.524, 6.378, 3.197], [5.959, 1.953, 3.902], [1.789, 4.656, 5.284], [1.338, 2.504, 7.103], [1.748, 3.821, 2.68], [4.739, 6.983, 5.978], [6.097, 5.899, 3.801], [10.169, 10.908, 3.178], [6.325, 10.602, 5.944], [1.265, 9.201, 4.155], [2.94, 5.622, 7.919], [6.32, 6.37, 10.883], [0.283, 6.624, 8.77], [0.204, 1.802, 1.536], [9.659, 1.704, 6.309], [6.097, 4.061, 1.462], [7.824, 11.006, 7.984], [2.536, 1.039, 9.269], [0.632, 7.549, 0.54], [7.147, 8.32, 5.064], [3.971, 9.888, 2.887], [9.065, 10.113, 5.928], [9.152, 4.531, 7.209], [6.901, 2.342, 7.066], [5.659, 5.302, 8.047], [1.411, 9.276, 9.107], [10.58, 10.269, 0.257], [7.675, 3.556, 5.09], [4.512, 2.697, 10.116], [1.721, 10.472, 1.554]]}}, "run_times": ["melt and quench on the learned potential PET-MAD-S 1.6 (with VASP's single points, to correct its pressure), 6 runs (98 to 100 atoms): 7,310 to 9,673 s each on 4 vCPUs (AMD EPYC).", "r²SCAN+rVV10 relaxation in VASP, 6 runs (98 to 100 atoms): 1,185 to 2,424 s each on 16 vCPUs (AMD EPYC, Intel Xeon).", "r²SCAN response to a field in VASP, 4 runs (100 atoms): 2,470 to 4,573 s each on 16 vCPUs (AMD EPYC).", "r²SCAN+rVV10 force constants in VASP, 4 runs (100 atoms): 830 to 1,691 s each on 16 vCPUs (AMD EPYC, Intel Xeon).", "r²SCAN+rVV10 elastic constants in VASP, 6 runs (98 to 100 atoms): 1,178 to 3,973 s each on 16 vCPUs (AMD EPYC, Intel Xeon).", "HSE06 levels in VASP, 4 runs (100 atoms): 282 to 778 s each on 16 vCPUs (AMD EPYC, Intel Xeon).", "r²SCAN optical spectrum in VASP, 4 runs (100 atoms): 1,001 to 2,593 s each on 16 vCPUs (AMD EPYC, Intel Xeon)."]}